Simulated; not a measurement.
{"formula": "CuAs2O4", "space_group": "P4_2/mbc", "property": "relaxed structure and ground state", "method": {"name": "r²SCAN+D4", "program": "dft", "in_general": "The crystal is relaxed with density functional theory in a plane-wave PAW code, using r²SCAN+D4, with spin. That is r²SCAN, a meta-GGA functional, with the D4 correction for dispersion forces. DFT starts from a learned potential's guess (PET-MAD or PET-OMat) where that lies near the starting structure, and from the starting structure too where the guess goes far. A few collinear magnetic orders are tried wherever a moment survives, and the relaxation keeps the starting symmetry unless such an order lowers it. All this is at 0 K, for perfectly ordered crystals, without zero-point energy, spin–orbit coupling or a Hubbard U. D4 adds an attraction between pairs of atoms, whose strength goes by their elements, their numbers of neighbours and their estimated charges, and a term for triples. For many elements the pairs' strength can change abruptly with the number of neighbours, which put steps of up to 40 meV per atom in the energies of their measured crystals as we scaled the cells. Such steps turned up with Be, Na, Mg, K, Ca, Cr, Mn, Fe, Co, Ni, Rb, Sr, Tc, Ru, Pd, In, Sn, Cs, Ba, Eu, Re, Os, Tl and Pb, though seldom with some of them. Smaller ones, of up to about 7 meV per atom, also turned up with some of the other elements, most often Mo and W.", "caveats": ["r²SCAN binds monovalent Cu in oxides too weakly against divalent Cu and the metal, by about 0.1 eV for each Cu atom in our test against measurement. So it makes Cu₂O unstable against CuO and Cu, though the real one is stable."]}, "notes": ["r²SCAN binds monovalent Cu in oxides too weakly against divalent Cu and the metal, by about 0.1 eV for each Cu atom in our test against measurement. So it makes Cu₂O unstable against CuO and Cu, though the real one is stable."], "structure": {"cell": {"a": 8.581, "c": 5.53}, "sites": [["Cu", "4d", 0, 0.5, 0.25], ["As", "8h", 0.1595, 0.2006, 0], ["O", "8g", 0.2019, 0.7019, 0.25], ["O", "8h", 0.1246, 0.4034, 0]], "relaxed_in": "r²SCAN+D4", "starting_structure": "a measured one from the Crystallography Open Database", "before_relaxation": {"space_group": "P4_2/mbc", "cell": {"a": 8.592, "c": 5.573}, "sites": [["Cu", "4d", 0, 0.5, 0.25], ["As", "8h", 0.1613, 0.2008, 0], ["O", "8g", 0.2034, 0.7034, 0.25], ["O", "8h", 0.1246, 0.4029, 0]]}}, "values": {"volume_Å3_per_atom": 14.54, "density_g_per_cm3": 4.52, "formation_energy_eV_per_atom": -1.149, "band_gap_eV": 1.65, "least_direct_gap_eV": 1.8, "magnetic_order": "ferromagnetic", "net_spin_moment_μB_per_formula_unit": 1.0, "largest_atomic_spin_moment_μB": 0.69}, "measured": ["Measured at an unlisted temperature: a = 8.592 Å and c = 5.573 Å (Pertlik, Mineralogy and Petrology, 1975; COD 9009582). The relaxed volume is 1.0% smaller. In the measured cell, the relaxed fractional coordinates put every atom within 0.02 Å of its measured place."], "notes_on_the_results": {"notes": ["Relaxed CuAs₂O₄: space group P4_2/mbc, 28 atoms in the primitive cell, 14.54 Å³ per atom, 4.52 g/cm³", "Neighbours: Cu has 6 O (4 at 1.93 and 2 at 2.45 Å) [CuO₆ octahedron, uneven bonds, angles 85 to 95°]. As has 3 O (1 at 1.77 and 2 at 1.82 Å) [AsO₃ trigonal pyramid]. O1 has 2 As at 1.82 Å (126° apart) and 1 Cu at 2.45 Å. O2 has 1 As at 1.77 Å and 2 Cu at 1.93 Å. The shortest Cu–Cu distance is 2.76 Å.", "Formation energy: −1.149 eV per atom, from fcc Cu (space group Fm-3m), grey As (space group R-3m) and O₂ molecules.", "Magnetism: ferromagnetic, with a net moment of 1.00 μB per formula unit (μ₀M = 0.114 T). The moments within atomic spheres, whose radii are about 0.4 of each atom's shortest bond and so grow with it, are Cu 0.69, O2 0.13 μB.", "This is the lowest state found from 11 collinear starts. On the structure relaxed from parallel spins, rougher runs with fewer k-points give the states these energies in meV per Cu, by the share of Cu–Cu pairs that are opposed: parallel, 0; none at 2.76 Å and half at 6.07 Å, +1.3; none at 2.76 Å and all at 6.07 Å, +2.5; half at 2.76 Å and half at 6.07 Å, +4.2; all at 2.76 Å and all at 6.07 Å, +11.3. With the full k-points, and relaxed only where that promised a gain, the best other state lies 1.3 meV per Cu higher. The list leaves out further states, from +4.2 up.", "Band gap (r²SCAN+D4): 1.65 eV, from the top of the valence bands at M in the majority spin to the bottom of the conduction bands at A in the other. The least direct gap within one spin is 1.80 eV, at a point near k = (0.04, 0.04, 0.39). Here k is in the reciprocal axes of the conventional cell."]}, "run_times": {"this_calculation": ["r²SCAN+D4 single point, 7 runs (28 atoms): from 28 s to 95 s (both of those: 16 k-points, spin-polarised, light settings) on 4 vCPUs (Intel Xeon), summing to 7.5 min.", "r²SCAN+D4 single point, 5 runs (56 atoms, 8 k-points, spin-polarised, light settings): 9 to 18 s each on 16 vCPUs, summing to 68 s.", "r²SCAN+D4 relaxation, 5 runs (spin-polarised): from 14 s (28 atoms, 24 k-points, 7 steps) to 2.8 min (56 atoms, 64 k-points, 5 steps) on 16 vCPUs, summing to 4.5 min.", "r²SCAN+D4 single point with band energies, 3 runs (28 atoms, 128 k-points, spin-polarised): from 22 s (bands at 24 k-points) to 23 s (bands at 11 k-points) on 16 vCPUs, summing to 67 s.", "Together these used 2.3 vCPU-hours."]}}